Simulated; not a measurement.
{"step": "Mo((CH3)3CN)2Cl2* → Mo(CH3C(CH2)(CH3)N)((CH3)3CN)Cl2* + H*", "covered_by": "H*, 20 in the cell, or 11.4 a nm²", "face": "Mo(110)", "about": "Part of a network of reactions for the thermal atomic layer deposition of Mo on itself. The slab was cut from the crystal at rev-vdW-DF2's lattice (a = 3.149 Å), and is 6.7 Å thick, with its lowest 50% of atoms held. In rev-vdW-DF2's tests of this slab with Cl, CO and an adatom, a finer k-mesh than the energies' moved an energy of adsorption by up to 0.03 eV (1.5%), a wider cell (where the site was the same) by 0.02 eV (0.8%), and more held layers by 0.02 eV (0.9%), where the percentages are of those energies' mean size. ", "method": "Plane-wave PAW DFT in our DFT code. rev-vdW-DF2 made the structures and vibrations, from starts that learned potentials proposed, and r²SCAN+rVV10, optB88-vdW and RPBE are single points on those structures. optB88-vdW is close kin to rev-vdW-DF2, so their agreement shows little. RPBE has no dispersion, so it binds large fragments too weakly, to the slab and to each other. A star marks what is adsorbed. Energies are electronic, with no zero-point energy unless they say so. PET-MAD ran with D3 dispersion. The slab is Mo100, with its lowest 50 atoms held, in a cell of 1.75 nm² by 25 Å, with a dipole correction. Its k-mesh is 2×2 shifted for structures and 3×3 for energies, which are extrapolated from a Gaussian smearing of 0.2 eV. Each energy had a search for lower electronic states. rev-vdW-DF2's also tested for a magnet, and the other methods have spin only where it found one. In a bond or a structure the slab's atoms are marked (s) and the layer's (l), and z is from the slab's highest atom under the layer alone. Atoms count as bonded within 1.22 times the sum of their covalent radii plus 0.1 Å, and hollows of different stacking aren't told apart. Wavenumbers are with the slab held still, so by the reduced mass the stretch of a bond to one of its atoms is too low, by up to about half where that atom is much the lighter. The layer is held still too, so the stretch of a heavy atom's bond to one of its light atoms can be several times too low. The layer's copies are spectators, and whatever the equation names is added to them. Every structure has that same count, which stay whole on the slab but are arranged anew, and its energy is taken against the layer alone, as its own search arranged it, which needn't be the lowest way. What is added can squeeze the spectators into the rest of a small cell, which can cost more than on a wide face at this coverage. Only a metal atom that is added, bare or in a complex, may bond to spectators, and not if one of its ligands is their like. Any other bond to one counts as another species, and so as another step. Whether such a layer would form, or last at a process's temperature, isn't tested here. Each reactant and product is at its lowest found, in a cell of its own with the whole layer. But Mo((CH3)3CN)2Cl2* was sought by landing the free molecule, so a lower form may lie behind a barrier. A path may pass through such a form, and the values still count from the given one.", "the_layer_alone_in_rev-vdW-DF2": {"copies_by_their_bonds": {"H to 3 Mo": 20}}, "search": "The learned potential PET-MAD began 18 scans and 40 guesses with the bonds half made, tried tops in 64 further arrangements of the spectators, and refined the lowest. A further search put DFT's top on the clean face among the spectators. DFT tried only the lowest few paths, and a lower one may exist. Moves between sites, of the spectators too, are taken to be faster than the step.", "known_errors": ["Against 15 barriers of small molecules on Ru, Rh, Ir and NiAl, derived from measurements (three are those of functionals that match molecular beams, one of them RPBE), the mean absolute error was 0.41 eV (46% of the mean size) in rev-vdW-DF2, 0.50 (55%) in r²SCAN+rVV10, 0.35 (39%) in optB88-vdW and 0.16 (18%) in RPBE. On average rev-vdW-DF2 put the 7 from the gas 0.56 eV (77%) too low, the 5 splittings on the surface 0.29 eV (31%) too low and the 3 recombinations 0.28 eV (22%) too high. In rev-vdW-DF2, 29 differences between them of over 0.2 eV (0.87 on average) were 58% off, and 86% had the right sign. So rev-vdW-DF2 missed our pass mark (0.2 eV and 25%, with differences under 50% off and 85% right in sign). RPBE met it. Trends between faces are barely tested. No measured case had a halogen, a precursor or a large ligand, or was on Mo or a silicide.", "In all 26 whole reactions that were checked against tabulated enthalpies (of metal halides, carbonyls and RuO₄), all four methods put the way from the gaseous precursor to the film too far uphill, by a mean 1.6 to 1.9 eV a molecule (47% to 57% of the mean size). Their spread doesn't show this error, and how it's shared among the steps is unknown.", "That check is of clean faces. Among spectators only two values were checked, water's binding among O on Ru and CO's barrier to burning among O on Rh (with 0.44 of a layer, against the measured 0.5), and the mean absolute error was 0.18 eV (20% of the mean size) in rev-vdW-DF2, 0.33 (37%) in r²SCAN+rVV10, 0.18 (21%) in optB88-vdW and 0.27 (30%) in RPBE. These are too few for a pass.", "A lower arrangement may exist. A fragment that is no step's reactant has seldom had such a start.", "Of 161 random states and tops on covered faces, a search twice as long from another seed found one lower by over 0.1 eV for 29 (18%), by 1.12 eV at most, and only a higher one for 25. It found one for 1 of the 2 that had none.", "In 14 random cases with no spin in the narrower cells, VASP's r²SCAN+rVV10 gave the saddles' heights over their two ends within 0.008 eV of this program's on average (1.0% of their mean size), and 0.04 eV at worst."], "outcome": "The top is a saddle that was converged on DFT's forces, with a negative curvature along its mode. DFT relaxations from its two sides gave the structures before and after it. Those could stop at 0.05 eV/Å, so either may be a shelf and no true minimum.", "top_above_the_reactants_eV": {"covered": {"rev-vdW-DF2": 0.75, "r²SCAN+rVV10": 0.85, "optB88-vdW": 0.85, "RPBE": 1.04, "range": "0.29 eV, 33% of their mean size (0.10 eV without RPBE)"}, "clean": {"rev-vdW-DF2": 0.7, "r²SCAN+rVV10": 0.73, "optB88-vdW": 0.81, "RPBE": 0.86}}, "top_above_the_free_molecule_eV": {"covered": {"rev-vdW-DF2": -3.48, "r²SCAN+rVV10": -3.96, "optB88-vdW": -3.4, "RPBE": 0.16, "range": "4.12 eV, 150% of their mean size (0.56 eV without RPBE)", "signs": "differ, but only by RPBE's"}, "clean": {"rev-vdW-DF2": -4.83, "r²SCAN+rVV10": -5.39, "optB88-vdW": -4.73, "RPBE": -1.46}}, "rise_of_the_top_from_the_clean_face_eV": {"rev-vdW-DF2": 1.35, "r²SCAN+rVV10": 1.43, "optB88-vdW": 1.33, "RPBE": 1.62, "range": "0.29 eV, 20% of their mean size (0.10 eV without RPBE)", "signs": "agree"}, "entrance": "PET-MAD pressed the molecule through the layer onto the slab and lifted it off in several ways, and DFT relaxed only the highest point of the lowest one or two, with the height of its centre held and springs that keep its bonds from stretching far, which can raise it. A point whose layer then moved by over 0.8 Å is passed over, so the easiest way in may be lower. It lay 3.2 Å from the slab, and at -0.63 eV against the free molecule in rev-vdW-DF2. So no clear barrier over the gas was seen, but the potential may hide one further in.", "rates": {"about": "By transition-state theory, at kT/h over the highest in free energy of the top and the two sides, with no tunnelling, diffusion or count of equivalent paths. Where two fragments meet, a constant is per site, and is to be multiplied by both coverages. The adsorbate's atoms vibrate harmonically on a rigid slab, with imaginary modes and those under 50 cm⁻¹ raised to that, which understates the entropy of what is loosely bound. They leave out the layer's own vibrations and the entropy of its arrangements. The products apart have no energy here, so no rise to them is counted.", "°C": [200, 300, 400], "forward": {"rev-vdW-DF2_zero_point_change_to_the_top_eV": -0.17, "rev-vdW-DF2_prefactor_over_the_top_at_300_°C_per_s": "2.6e+12", "log10_rate_constant_per_s": {"rev-vdW-DF2": [6.1, 7.3, 8.1], "r²SCAN+rVV10": [5.1, 6.4, 7.4], "optB88-vdW": [5.1, 6.4, 7.4], "RPBE": [3.1, 4.7, 5.9], "range": [3.0, 2.6, 2.2], "range_without_RPBE": [1.0, 0.9, 0.7]}}, "from_the_gas": {"about": "Of an ideal gas that is trapped at every collision, and then either leaves or takes this step, on 15 sites a nm². It assumes a free way to where the path begins, which may be a ready hole in the layer, so the real chance may be orders of magnitude lower.", "collisions_per_site_and_s_at_10_Pa": [4600.0, 4200.0, 3900.0], "log10_chance_per_collision_if_the_way_in_is_free": {"rev-vdW-DF2": [0.0, 0.0, 0.0], "r²SCAN+rVV10": [0.0, 0.0, 0.0], "optB88-vdW": [0.0, 0.0, 0.0], "RPBE": [-9.1, -8.9, -8.8], "range": [9.1, 8.9, 8.8], "range_without_RPBE": [0.0, 0.0, 0.0]}}}, "in_rev-vdW-DF2": {"apart": {"Mo((CH3)3CN)2Cl2*": "Mo to 3 Mo; N to 1 Mo (×2); Cl to 3 Mo (×2)", "H*": "H to 3 Mo"}, "along_the_path": {"before": {"eV_against_the_top_on_the_structures_mesh": -0.57, "parting_C21–H22_Å": 1.13, "bonded": "Mo to 4 Mo; N to 1 Mo; H to 1 Mo; N to 2 Mo; Cl to 1 Mo; Cl to 2 Mo"}, "top": {"eV_against_the_top_on_the_structures_mesh": 0.0, "parting_C21–H22_Å": 1.57, "bonded": "Mo to 4 Mo; N to 1 Mo; C to 1 Mo; H to 2 Mo; N to 2 Mo; Cl to 1 Mo; Cl to 2 Mo"}, "after": {"eV_against_the_top_on_the_structures_mesh": -0.59, "parting_C21–H22_Å": 2.54, "bonded": "Mo to 4 Mo; N to 1 Mo; C to 1 Mo; H to 3 Mo; N to 2 Mo; Cl to 1 Mo; Cl to 2 Mo"}}, "at_the_top": {"bonds_to_the_slab_Å": {"Mo1–Mo(s)": [2.38, 2.87, 2.99, 3.29], "N15–Mo(s)": [2.04], "C21–Mo(s)": [2.39], "H22–Mo(s)": [1.82, 2.1], "N29–Mo(s)": [2.17, 2.19], "Cl30–Mo(s)": [2.7], "Cl31–Mo(s)": [2.53, 2.63]}, "own_bonds_Å": {"C2–C6": 1.54, "C6–C7": 1.54, "C6–C11": 1.54, "Mo1–N15": 1.93, "C6–N15": 1.49, "C16–C20": 1.54, "C20–C21": 1.52, "C20–C25": 1.53, "Mo1–N29": 2.01, "C20–N29": 1.5, "Mo1–Cl30": 2.44, "Mo1–Cl31": 2.84}, "bader_charge_e": -1.8, "bader_charges_e": {"Mo1": 1.21, "C2": 0.02, "C6": 0.34, "C7": -0.0, "C11": 0.02, "N15": -1.09, "C16": 0.02, "C20": 0.33, "C21": -0.21, "C25": 0.01, "N29": -1.17, "Cl30": -0.58, "Cl31": -0.57}, "work_function_eV": {"the_layer_alone": 4.84, "with_it": 4.2}, "wavenumbers_cm-1": "947i 61 65 84 89 105 124 133 139 154 156 171 174 177 198 210 216 227 234 240 261 265 281 297 298 302 328 363 373 394 414 444 481 493 505 535 580 606 755 766 813 885 891 894 906 907 924 927 974 998 1005 1045 1073 1124 1147 1177 1185 1191 1214 1337 1339 1343 1358 1370 1391 1414 1421 1422 1427 1430 1437 1440 1444 1450 1460 1658 2932 2933 2944 2947 2950 2951 2994 2997 3000 3003 3011 3012 3018 3023 3033 3034 3062", "to_the_nearest_spectators_Å": ["H23–H(l) 1.98", "H26–H(l) 2.12", "H4–H(l) 2.26"], "structure_Å": "Mo1 0.00 0.00 2.00; C2 -0.70 -3.69 3.68; H3 -1.71 -3.29 3.51; H4 -0.51 -4.48 2.94; H5 -0.67 -4.15 4.68; C6 0.36 -2.59 3.60; C7 0.07 -1.57 4.72; H8 0.08 -2.07 5.70; H9 0.82 -0.77 4.76; H10 -0.93 -1.12 4.59; C11 1.74 -3.23 3.81; H12 2.57 -2.52 3.66; H13 1.89 -4.07 3.11; H14 1.81 -3.63 4.84; N15 0.32 -1.88 2.29; C16 1.81 2.24 4.00; H17 1.29 3.11 3.59; H18 2.52 2.58 4.77; H19 1.07 1.59 4.49; C20 2.59 1.49 2.90; C21 3.68 2.42 2.39; H22 4.42 1.49 1.37; H23 3.35 3.47 2.44; H24 4.59 2.35 3.01; C25 3.23 0.24 3.51; H26 3.99 -0.19 2.84; H27 3.72 0.50 4.46; H28 2.48 -0.53 3.70; N29 1.64 1.15 1.78; Cl30 -1.25 1.96 2.72; Cl31 -2.63 -1.07 2.14; Mo(s) -0.82 -0.02 -0.23; Mo(s) 0.23 -2.48 0.34; Mo(s) 2.04 0.00 -0.01; Mo(s) 1.10 2.46 0.11; Mo(s) 3.83 2.55 0.01; Mo(s) 4.73 -0.01 -0.06; Mo(s) -1.64 2.52 0.11; Mo(s) -3.52 -0.05 0.00; Mo(s) -2.53 -2.57 -0.01; H(l) 4.30 4.27 0.90; H(l) 3.30 -0.99 1.00; H(l) -1.29 -3.57 1.02"}}, "doubts": ["Some of these results are doubtful; see the notes after them."], "notes_on_the_results": {"doubts": ["In rev-vdW-DF2 1 of 5 starts of Mo((CH3)3CN)2Cl2* on the clean face didn't stay as they were. The lowest of those became Mo((CH3)3CN)2Cl* + Cl*, 0.01 eV below the given state, which may be short-lived.", "On PET-MAD 58 of 112 starts of Mo((CH3)3CN)2Cl2* on the clean face broke up, so it may split as it lands. Its state is only the lowest that stayed whole."]}, "run_times": ["a search for a fragment's layers with the learned potential PET-MAD (142 atoms): 2,122 s on 16 vCPUs (AMD EPYC).", "anneals by molecular dynamics, and relaxations with a learned potential, and not DFT (120 atoms): 104 s on one shared H100.", "relaxations with a learned potential, and not DFT (120 atoms): 1 s on one shared H100.", "rev-vdW-DF2 relaxation of a slab in our DFT code, 4 runs (120 atoms): 72 to 83 s each on 16 vCPUs (AMD EPYC).", "rev-vdW-DF2 single point on a slab in our DFT code, with a search for lower electronic states, 3 runs (120 atoms): 46 to 412 s each on 16 vCPUs (AMD EPYC).", "a search for a fragment's poses with the learned potential PET-MAD (131 atoms): 2,173 s on 16 vCPUs (AMD EPYC).", "a search for a step's saddles with the learned potential PET-MAD, 3 runs (131 to 151 atoms): 814 to 2,038 s each on 16 vCPUs (AMD EPYC, Intel Xeon).", "a search for a fragment's poses among spectators with the learned potential PET-MAD (151 atoms): 1,327 s on 16 vCPUs (Intel Xeon).", "rev-vdW-DF2 search for a saddle and its ends in our DFT code, with the learned potential PET-MAD choosing the steps (151 atoms): 1,536 s on 16 vCPUs (Intel Xeon).", "r²SCAN+rVV10 single point on a slab in our DFT code, with a search for lower electronic states, 2 runs (120 to 151 atoms): 276 to 857 s each on 16 vCPUs (AMD EPYC, Intel Xeon).", "optB88-vdW single point on a slab in our DFT code, with a search for lower electronic states, 2 runs (120 to 151 atoms): 72 to 168 s each on 16 vCPUs (AMD EPYC, Intel Xeon).", "RPBE single point on a slab in our DFT code, with a search for lower electronic states, 2 runs (120 to 151 atoms): 81 to 97 s each on 16 vCPUs (AMD EPYC).", "a run of our DFT code that needed more memory (151 atoms): 321 s on 16 vCPUs (AMD EPYC).", "rev-vdW-DF2 single point on a slab in our DFT code, with a search for lower electronic states (151 atoms): 637 s on 32 vCPUs (AMD EPYC).", "rev-vdW-DF2 force constants of an adsorbate by finite differences in our DFT code, 6 runs (151 atoms): 1,270 to 3,643 s each on 16 vCPUs (AMD EPYC, Intel Xeon)."]}